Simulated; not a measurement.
{"formula": "Ba2ZnScSe5", "space_group": "Cmc2_1", "property": "plasma frequency and Fermi velocity", "method": {"name": "r²SCAN+rVV10", "program": "The DFT code and BoltzTraP2 26.3.1", "known_error": "In our tests on 28 metals, its plasma frequencies missed the measured ones by 13% in the median and were mostly too high, most of all in the magnets Fe and FeSn, at 1.7 and 2.6 times the measured."}, "notes": ["BoltzTraP2 interpolated the bands from 1405 irreducible k-points. The sums over the Fermi surface are at 300 K, without spin–orbit coupling. The plasma frequency is Drude's, unscreened. All electrons are taken to have one mean free path λ, which isn't calculated. Correlations that make electrons heavier are left out."], "values": {"plasma_frequency_eV": 1.39, "rms_fermi_velocity_1e5_m_per_s": 2.0, "resistivity_times_mean_free_path_1e-16_ohm_m2": 54.1, "lowest_plasma_frequency_eV": 0.99, "highest_plasma_frequency_eV": 1.77, "resistivity_times_mean_free_path_along_best_axis_1e-16_ohm_m2": 34.5, "resistivity_times_mean_free_path_along_worst_axis_1e-16_ohm_m2": 99.2}, "structure": {"cell": {"a": 4.158, "b": 18.373, "c": 12.958}, "sites": [["Ba", "4a", 0, 0.1203, 0], ["Ba", "4a", 0, 0.1287, 0.3716], ["Zn", "4a", 0, 0.4401, 0.2563], ["Sc", "4a", 0, 0.2026, 0.675], ["Se", "4a", 0, 0.0501, 0.6556], ["Se", "4a", 0, 0.2989, 0.0391], ["Se", "4a", 0, 0.3083, 0.3174], ["Se", "4a", 0, 0.3451, 0.6833], ["Se", "4a", 0, 0.5013, 0.4194]], "relaxed_in": "r²SCAN+rVV10", "starting_structure": "a calculated one from the Alexandria database"}, "ground_state": {"method": "r²SCAN+rVV10", "program": "dft", "energy_above_hull_meV_per_atom": 84, "magnetic_order": "none"}, "notes_on_the_results": {"notes": ["The plasma frequency is 1.77 eV along a, 1.31 along c and 0.99 along b, with a root mean square of 1.39. On their own k-mesh, these sums have 0.51 states per eV and atom at the Fermi level.", "The resistivity times λ is 34.5 × 10⁻¹⁶ Ω m² along a, 61.0 along c and 99.2 along b, with a harmonic mean of 54.1."]}, "run_times": {"this_property": ["r²SCAN+rVV10 single point with band energies, 10 runs (18 atoms, 120 k-points): from 31 s (bands at 48 k-points) to 2.3 min (bands at 320 k-points) on 16 vCPUs (AMD EPYC), summing to 17 min.", "BoltzTraP2, band interpolation and Boltzmann transport, 5 runs (18 atoms, 10 bands): from 2 s (48 irreducible k-points) to 11 s (1,405 irreducible k-points) on 4 vCPUs (Intel Xeon), summing to 22 s.", "Together these used 4.6 vCPU-hours."]}}